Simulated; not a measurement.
{"formula": "SrNiIn3", "space_group": "Pnma", "property": "orbital make-up of the electronic states", "method": {"name": "r²SCAN, with Löwdin's projections of the states", "program": "our DFT code", "known_error": "In our tests on 61 crystals, our DFT code and VASP agreed within 0.05 eV on a centre and 1 point on a share nine times in ten, but another choice of orbitals often changes a share by 10 to 60% of itself, and typically moves a centre by 0.1 eV, or by 0.3 for an early metal's d and 0.7 for a metal's p."}, "notes": ["Our DFT code projects the states on free atoms' orbitals, made orthogonal by Löwdin's method, and our own script averages over energy, so counts and shares are approximate.", "A shell's centre is the mean energy of the middle 80% of its filled states, over all its element's atoms, and its marks are the means around their 10% and 90% points. Its count includes its share of the bonds, so a formally empty shell has one too.", "Energies are from the Fermi level, and states are counted down to −12 eV, or −17 for In 5s and In 5p. A shell may have gaps between its marks, so its centre is a mean and needn't be a level. Weight in a distant band can pull a mark far out, and the centre too.", "Densities of states are of both spins, and are converged to about 5%, except beside narrow peaks and in dips. Those at the Fermi level are averaged over about 0.1 eV, so beside a steep edge they take in its tail.", "The rest of the states lies in shells that aren't named, such as most elements' outer s, or in no orbital, as between the atoms. Most metals' empty p shells aren't projected on, so their neighbours' counts and shares take in part of that weight.", "The empty d shell of Sr is projected on for the shares, and not for the counts.", "The d shell of Sr is wide enough to take in part of the neighbours' states, so its weight at the Fermi level can be too high.", "These states are calculated without spin–orbit coupling, which would split In 5p."], "structure": {"cell": {"a": 8.958, "b": 4.458, "c": 11.795}, "sites": [["Sr", "4c", 0.1878, 0.25, 0.0015], ["Ni", "4c", 0.1036, 0.25, 0.3553], ["In", "4c", 0.0561, 0.25, 0.5809], ["In", "4c", 0.3663, 0.25, 0.716], ["In", "4c", 0.3782, 0.25, 0.2829]], "relaxed_in": "r²SCAN", "starting_structure": "a calculated one from the Alexandria database"}, "values": {"filled_shells": {"Ni 3d": {"electrons_per_atom": 8.9, "centre_eV": -1.64, "lower_mark_eV": -2.5, "upper_mark_eV": -0.9}, "In 5s": {"electrons_per_atom": 1.2, "centre_eV": -5.46, "lower_mark_eV": -8.4, "upper_mark_eV": -2.0}, "In 5p": {"electrons_per_atom": 2.3, "centre_eV": -2.73, "lower_mark_eV": -6.9, "upper_mark_eV": -0.5}}, "states_at_the_fermi_level_per_eV_per_atom": 0.38, "mean_states_per_eV_per_atom_in_ranges_from_the_fermi_level": {"−1.5 to 0 eV": 0.8, "−0.3 to 0 eV": 0.47, "0 to 0.3 eV": 0.43, "0 to 1.5 eV": 0.34}, "shares_at_the_fermi_level_percent": {"In 5p": 47, "Ni 3d": 22, "Sr 4d": 19, "In 5s": 7, "the rest": 5}, "states_at_the_fermi_level_per_eV_per_atom_of_its_element": {"Sr 4d": 0.37, "Ni 3d": 0.43, "In 5s": 0.043, "In 5p": 0.3}}, "ground_state": {"method": "r²SCAN", "program": "our DFT code", "energy_above_hull_meV_per_atom": 66, "magnetic_order": "none"}, "notes_on_the_results": {"notes": ["Within 1.5 eV of the Fermi level the density of states, per eV and atom and averaged over about 0.1 eV, is highest (1.75) at the lower end of that range. Within 1.5 eV of the Fermi level it is lowest (0.24) at +1.10 eV."]}, "run_times": {"this_property": ["Our DFT code, r²SCAN single point with density of states, 2 runs (20 atoms, 96 k-points, 720-point k-mesh for the density of states): 3.1 to 3.4 min each on 16 vCPUs (Intel Xeon).", "Of these, the runs added for the analysis of the shells (methods run: r²SCAN) used 50 vCPU-minutes.", "Of these, the runs added for the analysis of the Fermi level (methods run: r²SCAN) used 54 vCPU-minutes.", "A calculation may also rest on runs that weren't added for it."]}}